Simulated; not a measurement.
{"series": "The B–Re system: Hall coefficients", "what_changes": "the structure, and the share of Re where the formulas differ", "about": "These values are gathered from the members' own records, and the series may have further members that aren't given here. A pair of members is compared in the methods that have both. The methods disagree on it if two put it in opposite orders, each by more than any stated margin, and it's otherwise too close to tell if one is within that margin. Signs are counted likewise. A percentage is null where the mean size is within the margin. Agreement between methods doesn't show that they're right.", "quantities": [{"quantity": "the mean weak-field Hall coefficient at 295 K, for equal mean free paths, in 1e-10 m³/C", "methods_and_checks": ["Plane-wave PAW DFT, on perfect crystals at zero pressure, some of which may really be disordered, or stable only at another pressure or temperature. The main method is r²SCAN. Every method takes the main one's 0 K lattice. The transport is semiclassical, and the scattering isn't calculated: all states are assumed to have equal paths. The mean is a third of the Hall tensor's trace, and is negative for electrons. Our Hall coefficients missed their lab check, which was fixed beforehand for equal paths. In 15 nonmagnetic compounds at room temperature, two of them silicides and none an aluminide, the main method's differed from the measured ones by a median 59%, with one sign wrong, and 5 of 14 elements' signs were wrong too. For equal times the compounds' differed by 57%, with no sign wrong. With the phonons' own scattering they differed by 39%, with no sign wrong, in the 14 that gave a value. Most of the measurements are of films or were read off figures, and three doubtful ones were left out. Other studies of three of our worst misses, which we looked for only afterwards, differ from those used by up to tenfold and lie nearer to ours, so these figures may overstate our errors up to twofold."], "members": [{"member": "ReB2 (P6_3/mmc)", "note": "In HSE06 the program warned of a possible lower state, with a gap or unpaired spins, though true metals can get that warning too. None was searched for. The mean Hall coefficient's sign depends on the scattering: r²SCAN's for equal paths is the opposite of that for equal times, and so may be wrong. In r²SCAN its ρλ differs 2.8-fold between directions, so a polycrystal's Hall coefficient can lie far from this mean.", "r²SCAN": 0.492, "PBEsol": 0.534, "LAK": 0.498, "HSE06": 0.234, "r²SCAN with spin–orbit coupling": 0.374}, {"member": "Re7B3 (P6_3mc)", "note": "In HSE06 the program warned of a possible lower state, with a gap or unpaired spins, though true metals can get that warning too. None was searched for. For a field along at least one axis, the Hall coefficient's sign depends on the scattering. In r²SCAN its bands' parts of the mean Hall coefficient for equal paths nearly cancel, so unequal scattering could change even its sign.", "r²SCAN": -0.603, "PBEsol": -0.412, "LAK": -0.855, "HSE06": -0.873, "r²SCAN with spin–orbit coupling": -0.944}, {"member": "Re3B (Cmcm)", "note": "In HSE06 the program warned of a possible lower state, with a gap or unpaired spins, though true metals can get that warning too. None was searched for. In r²SCAN its ρλ differs 2.2-fold between directions, so a polycrystal's Hall coefficient can lie far from this mean.", "r²SCAN": -1.24, "PBEsol": -1.21, "LAK": -1.24, "HSE06": -1.27, "r²SCAN with spin–orbit coupling": -0.874}], "agreement": {"margin": 0.05, "all methods": {"on_each_member's_sign": {"agree": 3, "disagree": 0}, "on_each_pair's_order": {"agree": 2, "disagree": 1}}, "PBEsol against r²SCAN": {"on_each_member's_sign": {"agree": 3, "disagree": 0}, "on_each_pair's_order": {"agree": 3, "disagree": 0}, "mean_difference": 0.0877, "mean_absolute_difference_as_percent_of_the_mean_size": 11.3, "mean_absolute_difference_in_changes_between_members_as_percent_of_their_mean_size": 9.3}, "LAK against r²SCAN": {"on_each_member's_sign": {"agree": 3, "disagree": 0}, "on_each_pair's_order": {"agree": 3, "disagree": 0}, "mean_difference": -0.082, "mean_absolute_difference_as_percent_of_the_mean_size": 11.0, "mean_absolute_difference_in_changes_between_members_as_percent_of_their_mean_size": 14.9}, "HSE06 against r²SCAN": {"on_each_member's_sign": {"agree": 3, "disagree": 0}, "on_each_pair's_order": {"agree": 3, "disagree": 0}, "mean_difference": -0.186, "mean_absolute_difference_as_percent_of_the_mean_size": 23.9, "mean_absolute_difference_in_changes_between_members_as_percent_of_their_mean_size": 13.9}, "r²SCAN with spin–orbit coupling against r²SCAN": {"on_each_member's_sign": {"agree": 3, "disagree": 0}, "on_each_pair's_order": {"agree": 2, "disagree": 1}, "mean_difference": -0.031, "mean_absolute_difference_as_percent_of_the_mean_size": 35.3, "mean_absolute_difference_in_changes_between_members_as_percent_of_their_mean_size": 40.8}}}, {"quantity": "the mean weak-field Hall coefficient at 295 K, for equal relaxation times, in 1e-10 m³/C", "methods_and_checks": ["Plane-wave PAW DFT, on perfect crystals at zero pressure, some of which may really be disordered, or stable only at another pressure or temperature. The main method is r²SCAN. Every method takes the main one's 0 K lattice. The transport is semiclassical, and the scattering isn't calculated: all states are assumed to have equal times. The mean is a third of the Hall tensor's trace, and is negative for electrons. Our Hall coefficients missed their lab check, which was fixed beforehand for equal paths. In 15 nonmagnetic compounds at room temperature, two of them silicides and none an aluminide, the main method's differed from the measured ones by a median 59%, with one sign wrong, and 5 of 14 elements' signs were wrong too. For equal times the compounds' differed by 57%, with no sign wrong. With the phonons' own scattering they differed by 39%, with no sign wrong, in the 14 that gave a value. Most of the measurements are of films or were read off figures, and three doubtful ones were left out. Other studies of three of our worst misses, which we looked for only afterwards, differ from those used by up to tenfold and lie nearer to ours, so these figures may overstate our errors up to twofold."], "members": [{"member": "ReB2 (P6_3/mmc)", "note": "In HSE06 the program warned of a possible lower state, with a gap or unpaired spins, though true metals can get that warning too. None was searched for. The mean Hall coefficient's sign depends on the scattering: r²SCAN's for equal paths is the opposite of that for equal times, and so may be wrong. In r²SCAN its ρλ differs 2.8-fold between directions, so a polycrystal's Hall coefficient can lie far from this mean.", "r²SCAN": -0.26, "PBEsol": -0.22, "LAK": -0.274, "HSE06": -0.373, "r²SCAN with spin–orbit coupling": -0.196}, {"member": "Re7B3 (P6_3mc)", "note": "In HSE06 the program warned of a possible lower state, with a gap or unpaired spins, though true metals can get that warning too. None was searched for. For a field along at least one axis, the Hall coefficient's sign depends on the scattering. In r²SCAN its bands' parts of the mean Hall coefficient for equal paths nearly cancel, so unequal scattering could change even its sign.", "r²SCAN": -1.69, "PBEsol": -1.44, "LAK": -1.84, "HSE06": -2.16, "r²SCAN with spin–orbit coupling": -1.26}, {"member": "Re3B (Cmcm)", "note": "In HSE06 the program warned of a possible lower state, with a gap or unpaired spins, though true metals can get that warning too. None was searched for. In r²SCAN its ρλ differs 2.2-fold between directions, so a polycrystal's Hall coefficient can lie far from this mean.", "r²SCAN": -1.04, "PBEsol": -0.968, "LAK": -1.11, "HSE06": -1.08, "r²SCAN with spin–orbit coupling": -0.577}], "agreement": {"margin": 0.05, "all methods": {"on_each_member's_sign": {"agree": 3, "disagree": 0}, "on_each_pair's_order": {"agree": 3, "disagree": 0}}, "PBEsol against r²SCAN": {"on_each_member's_sign": {"agree": 3, "disagree": 0}, "on_each_pair's_order": {"agree": 3, "disagree": 0}, "mean_difference": 0.121, "mean_absolute_difference_as_percent_of_the_mean_size": 12.1, "mean_absolute_difference_in_changes_between_members_as_percent_of_their_mean_size": 14.7}, "LAK against r²SCAN": {"on_each_member's_sign": {"agree": 3, "disagree": 0}, "on_each_pair's_order": {"agree": 3, "disagree": 0}, "mean_difference": -0.078, "mean_absolute_difference_as_percent_of_the_mean_size": 7.8, "mean_absolute_difference_in_changes_between_members_as_percent_of_their_mean_size": 9.5}, "HSE06 against r²SCAN": {"on_each_member's_sign": {"agree": 3, "disagree": 0}, "on_each_pair's_order": {"agree": 3, "disagree": 0}, "mean_difference": -0.208, "mean_absolute_difference_as_percent_of_the_mean_size": 20.8, "mean_absolute_difference_in_changes_between_members_as_percent_of_their_mean_size": 30.1}, "r²SCAN with spin–orbit coupling against r²SCAN": {"on_each_member's_sign": {"agree": 3, "disagree": 0}, "on_each_pair's_order": {"agree": 3, "disagree": 0}, "mean_difference": 0.319, "mean_absolute_difference_as_percent_of_the_mean_size": 32.0, "mean_absolute_difference_in_changes_between_members_as_percent_of_their_mean_size": 27.9}}}, {"quantity": "the transverse magnetoresistance at 295 K, in 10 T and for a path of 10 nm, in %", "methods_and_checks": ["Plane-wave PAW DFT, on perfect crystals at zero pressure, some of which may really be disordered, or stable only at another pressure or temperature. The main method is r²SCAN. Every method takes the main one's 0 K lattice. The transport is semiclassical, and the scattering isn't calculated: all states are assumed to have equal paths. It's a mean over three axes at right angles, and has no lab check."], "members": [{"member": "ReB2 (P6_3/mmc)", "note": "In HSE06 the program warned of a possible lower state, with a gap or unpaired spins, though true metals can get that warning too. None was searched for.", "r²SCAN": 0.15, "PBEsol": 0.15, "LAK": 0.15, "HSE06": 0.14, "r²SCAN with spin–orbit coupling": 0.14}, {"member": "Re7B3 (P6_3mc)", "note": "In HSE06 the program warned of a possible lower state, with a gap or unpaired spins, though true metals can get that warning too. None was searched for.", "r²SCAN": 2.0, "PBEsol": 1.9, "LAK": 1.9, "HSE06": 1.9, "r²SCAN with spin–orbit coupling": 2.3}, {"member": "Re3B (Cmcm)", "note": "In HSE06 the program warned of a possible lower state, with a gap or unpaired spins, though true metals can get that warning too. None was searched for.", "r²SCAN": 2.2, "PBEsol": 2.2, "LAK": 2.2, "HSE06": 2.2, "r²SCAN with spin–orbit coupling": 1.6}], "agreement": {"margin": 0.01, "all methods": {"on_each_member's_sign": {"agree": 3, "disagree": 0}, "on_each_pair's_order": {"agree": 2, "disagree": 1}}, "PBEsol against r²SCAN": {"on_each_member's_sign": {"agree": 3, "disagree": 0}, "on_each_pair's_order": {"agree": 3, "disagree": 0}, "mean_difference": -0.0333, "mean_absolute_difference_as_percent_of_the_mean_size": 2.3, "mean_absolute_difference_in_changes_between_members_as_percent_of_their_mean_size": 4.9}, "LAK against r²SCAN": {"on_each_member's_sign": {"agree": 3, "disagree": 0}, "on_each_pair's_order": {"agree": 3, "disagree": 0}, "mean_difference": -0.0333, "mean_absolute_difference_as_percent_of_the_mean_size": 2.3, "mean_absolute_difference_in_changes_between_members_as_percent_of_their_mean_size": 4.9}, "HSE06 against r²SCAN": {"on_each_member's_sign": {"agree": 3, "disagree": 0}, "on_each_pair's_order": {"agree": 3, "disagree": 0}, "mean_difference": -0.0367, "mean_absolute_difference_as_percent_of_the_mean_size": 2.5, "mean_absolute_difference_in_changes_between_members_as_percent_of_their_mean_size": 4.9}, "r²SCAN with spin–orbit coupling against r²SCAN": {"on_each_member's_sign": {"agree": 3, "disagree": 0}, "on_each_pair's_order": {"agree": 2, "disagree": 1}, "mean_difference": -0.103, "mean_absolute_difference_as_percent_of_the_mean_size": 20.9, "mean_absolute_difference_in_changes_between_members_as_percent_of_their_mean_size": 43.9}}}]}